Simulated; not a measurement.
{"formula": "Sr2DyMoO6", "space_group": "P2_1/c", "property": "effective masses", "method": {"name": "r²SCAN+U without spin–orbit coupling or phonons, as the bare bands' conductivity masses, averaged over each edge's carriers at 300 K", "program": "Our DFT code and BoltzTraP2 26.3.1"}, "notes": ["A carrier's mass is the harmonic mean over directions.", "The distance to the next band is the least at one k-point, among the states within 0.1 eV of the edge.", "A density-of-states mass is that of one band with both spins which would hold as many carriers.", "Real 4f levels, which are left out, can lie within the gap, and then take the place of a band edge.", "The moments are held in their order, which a real crystal may have lost at 300 K. Another order, even of nearly the same energy, can halve or double a heavy mass.", "These masses can depend strongly on the U, and with the same U two codes differed by a quarter in one of our tests. Real carriers in such a crystal may hop as small polarons, which are left out.", "Coordinates of k are in the reciprocal axes of the conventional cell.", "The remaining notes are on the crystal's structure and ground state.", "Dy is calculated as trivalent, with its 4f electrons held in the core, so their moment and levels are left out. Its PAW file is pslibrary's, regenerated with an added f projector that was set by agreement with VASP.", "The gap in r²SCAN+U may be too narrow, but a U on Mo or W can also open a gap in a crystal that is really a metal.", "r²SCAN+U can choose the wrong magnetic order, or give one to a crystal that really has none.", "A U can give moments to a compound with one d electron that really has none, as it does the metal SrVO₃, and VO₂, whose ions really pair."], "caution": "Some of these results are doubtful; see the notes after them.", "values": {"electron_mass_mₑ": 1.0, "electron_masses_by_direction_mₑ": {"along b": 0.68, "along a": 0.75, "normal to the ab plane": 10}, "electron_density_of_states_mass_mₑ": 0.99, "effective_density_of_conduction_states_at_300_K_per_cm3": 2.5e+19, "conduction_bottom_at": "Γ", "distance_to_the_next_conduction_band_of_its_spin_eV": 0.0, "distance_to_the_conduction_bottom_of_the_other_spin_eV": 0.54, "hole_mass_mₑ": 3.7, "hole_masses_by_direction_mₑ": {"at 8° from the normal to the ab plane": 2.2, "along b": 3.6, "at 8° from a": 12}, "hole_density_of_states_mass_mₑ": 3.0, "effective_density_of_valence_states_at_300_K_per_cm3": 1.3e+20, "valence_top_at": "zone-boundary point k = (0.5, 0, 0)", "distance_to_the_next_valence_band_of_its_spin_eV": 0.0, "distance_to_the_valence_top_of_the_other_spin_eV": 1.85}, "structure": {"cell": {"a": 5.77, "b": 5.832, "c": 10.037, "beta": 124.49}, "sites": [["Sr", "4e", 0.2569, 0.0379, 0.7521], ["Dy", "2a", 0, 0, 0], ["Mo", "2d", 0.5, 0, 0.5], ["O", "4e", 0.189, 0.0207, 0.2638], ["O", "4e", 0.2641, 0.6876, 0.0349], ["O", "4e", 0.3485, 0.2192, 0.0415]], "relaxed_in": "r²SCAN+U (U = 2.7 eV on Mo)", "starting_structure": "a calculated one from the Materials Project"}, "ground_state": {"method": "r²SCAN+U", "program": "our DFT code", "energy_above_hull_meV_per_atom": 0, "magnetic_order_without_4f_moments": "ferromagnetic"}, "notes_on_the_results": {"on_the_method": {"known_error": "We have no test on magnets or on bands as narrow as its holes', whose masses depend strongly on the functional and the U, and whose real carriers often hop as small polarons."}}, "run_times": {"this_property": ["Our DFT code, r²SCAN+U single point with band energies, 6 runs (20 atoms, 192 k-points, spin-polarised): from 23 s (bands at 19 k-points) to 80 s (bands at 320 k-points) on 16 vCPUs (AMD EPYC), summing to 5.5 min.", "BoltzTraP2, band interpolation and Boltzmann transport (20 atoms, 5 bands, 586 irreducible k-points): 20 s on 4 vCPUs (AMD EPYC).", "Together these used 89 vCPU-minutes."]}}